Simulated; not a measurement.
{"formula": "Sc6Ga2N", "space_group": "Fm-3m", "property": "magnetic moments under pressure", "method": {"name": "r²SCAN, from cells of slightly less and more volume with the shape and atoms relaxed, at 0 K", "program": "dft", "known_error": "In our tests of r²SCAN on three strongly magnetic metals, the net moment's fall with pressure was within 12% of the measured one in two of them, but three times too small in YFe₂, and in 29 crystals whose d ln m/d ln V was 1 or more, another meta-GGA found no magnetic order in half, and typically differed by a factor of two in the rest."}, "caution": "Some of these results are doubtful; see the notes after them.", "values": {"log_moment_slope_with_log_volume": null, "hydrostatic_bulk_modulus_GPa": 81.4}, "structure": {"cell": {"a": 8.777}, "sites": [["Sc", "24e", 0.2465, 0, 0], ["Ga", "8c", 0.25, 0.25, 0.25], ["N", "4a", 0, 0, 0]], "relaxed_in": "r²SCAN", "starting_structure": "a calculated one from the Alexandria database"}, "ground_state": {"method": "r²SCAN", "program": "dft", "energy_above_hull_meV_per_atom": 67, "magnetic_order": "ferromagnetic", "kind_of_order_is_decided_in_this_method": false}, "notes_on_the_results": {"notes": ["With 2% less and more volume (steps of 0.02 in ln V), and the shape and atoms relaxed, in the same magnetic order, the pressure changes by +1.74 and −1.52 GPa, which is a bulk modulus of 81.4 GPa.", "The integral of the spin density's size, which is 0.12 μB per atom, changes by −26.09% when squeezed and by +96.24% when stretched. Those make no single slope, as where the spin state changes. The squeezed side alone gives a d ln m/d ln V of 13.04 and the stretched side 48.12, and neither counts as a result.", "The remaining notes are on the crystal's structure and ground state.", "The magnetic order is undecided, since the lowest states are too close to rank with confidence. DFT often gives a metal weak moments that the real one lacks, so this one's may not be real."]}, "run_times": {"this_property": ["r²SCAN relaxation in a fixed cell, 3 runs (9 atoms, 8×8×8 k-mesh, spin-polarised, 3 steps): 11 to 28 s each on 16 vCPUs (AMD EPYC), summing to 58 s."]}}